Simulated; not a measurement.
{"formula": "Au4Ga2Bi3", "space_group": "C2/m", "property": "plasma frequency and Fermi velocity", "method": {"name": "r²SCAN", "program": "The DFT code and BoltzTraP2 26.3.1", "known_error": "In our tests on 28 metals, its plasma frequencies missed the measured ones by 13% in the median and were mostly too high, most of all in the magnets Fe and FeSn, at 1.7 and 2.6 times the measured."}, "notes": ["BoltzTraP2 interpolated the bands from 2181 irreducible k-points. The sums over the Fermi surface are at 300 K, without spin–orbit coupling. The plasma frequency is Drude's, unscreened. All electrons are taken to have one mean free path λ, which isn't calculated. Correlations that make electrons heavier are left out."], "values": {"plasma_frequency_eV": 5.72, "rms_fermi_velocity_1e5_m_per_s": 8.41, "resistivity_times_mean_free_path_1e-16_ohm_m2": 13.5, "lowest_plasma_frequency_eV": 5.29, "highest_plasma_frequency_eV": 6.38, "resistivity_times_mean_free_path_along_best_axis_1e-16_ohm_m2": 11.8, "resistivity_times_mean_free_path_along_worst_axis_1e-16_ohm_m2": 15.2}, "structure": {"cell": {"a": 12.453, "b": 4.067, "c": 8.728, "beta": 113.14}, "sites": [["Au", "4i", 0.0784, 0, 0.3852], ["Au", "4i", 0.3077, 0, 0.9213], ["Ga", "4i", 0.2926, 0, 0.6232], ["Bi", "2a", 0, 0, 0], ["Bi", "4i", 0.3909, 0, 0.2748]], "relaxed_in": "r²SCAN", "starting_structure": "a calculated one from the Alexandria database"}, "ground_state": {"method": "r²SCAN", "program": "dft", "energy_above_hull_meV_per_atom": 71, "magnetic_order": "none"}, "notes_on_the_results": {"notes": ["The plasma frequency is 6.38 eV along b, 5.41 at 8° from [10−1] and 5.29 at 14° from [101], with a root mean square of 5.72. On their own k-mesh, these sums have 0.40 states per eV and atom at the Fermi level.", "The resistivity times λ is 11.8 × 10⁻¹⁶ Ω m² along b, 14.0 at 3° from c and 15.2 at 3° from the normal to the bc plane, with a harmonic mean of 13.5."]}, "run_times": {"this_property": ["r²SCAN single point with band energies, 8 runs (9 atoms, 240 k-points): from 7 s (bands at 124 k-points) to 35 s (bands at 320 k-points) on 16 vCPUs, summing to 2.6 min.", "BoltzTraP2, band interpolation and Boltzmann transport, 4 runs (9 atoms, 7 bands): from 12 s (124 irreducible k-points) to 47 s (2,181 irreducible k-points) on 4 vCPUs (Intel Xeon), summing to 95 s.", "Together these used 48 vCPU-minutes."]}}